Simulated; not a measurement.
{"formula": "RbLaHgS3", "space_group": "Cmcm", "property": "spin–orbit splittings at the band edges", "method": {"name": "r²SCAN with spin–orbit coupling", "program": "dft", "known_error": "In our tests on 11 semiconductors with no atom heavier than tellurium, r²SCAN's split-off energies were typically 5% under the measured ones (in Carrier and Wei, arXiv:cond-mat/0403409), while its gaps are usually too narrow, and its spin splittings have had only one test against measurement (Sakano et al., arXiv:1205.3005)."}, "notes": ["The bands, and so the gap, were made self-consistent with spin–orbit coupling, with no atom moved.", "The crystal has an inversion, which with time reversal keeps every level twofold, so no band's spins are split.", "The remaining notes are on the crystal's structure and ground state.", "The gap in r²SCAN+rVV10 is typically 20 to 30% too narrow, by our tests."], "structure": {"cell": {"a": 4.292, "b": 14.435, "c": 11.075}, "sites": [["Rb", "4c", 0, 0.2603, 0.25], ["La", "4a", 0, 0, 0], ["Hg", "4c", 0, 0.5482, 0.25], ["S", "4c", 0, 0.9367, 0.25], ["S", "8f", 0, 0.3701, 0.5532]], "relaxed_in": "r²SCAN+rVV10", "starting_structure": "a calculated one from the Alexandria database"}, "values": {"r²SCAN_gap_without_the_coupling_eV": 2.2, "r²SCAN_gap_with_the_coupling_eV": 2.18, "valence_top_at": "Γ", "conduction_bottom_at": "Γ", "valence_spin_splitting_meV": 0, "valence_spin_splitting_coefficient_α_eV_Å": 0, "conduction_spin_splitting_meV": 0, "conduction_spin_splitting_coefficient_α_eV_Å": 0}, "ground_state": {"method": "r²SCAN+rVV10", "program": "dft", "energy_above_hull_meV_per_atom": 16, "magnetic_order": "none"}, "notes_on_the_results": {"notes": ["Without the coupling, neither edge is a threefold level that lies clear of the other bands, so no split-off energy is given."]}, "run_times": {"this_property": ["r²SCAN single point, 2 runs (12 atoms): 10 s (24 k-points) and 14 s (108 k-points) on 4 vCPUs (AMD EPYC).", "r²SCAN single point with band energies, 2 runs (12 atoms, 24 k-points): 8 s (bands at 5 k-points) and 16 s (bands at 52 k-points) on 4 vCPUs (AMD EPYC).", "r²SCAN+SOC single point with band energies (12 atoms, 24 k-points, with a search for the band edges over many further k-points): 17 s on 16 vCPUs (Intel Xeon).", "Together these used 7.7 vCPU-minutes."]}}